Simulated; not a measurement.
{"formula": "ScFe6In6", "space_group": "Immm", "property": "plasma frequency and Fermi velocity", "method": {"name": "r²SCAN", "program": "The DFT code and BoltzTraP2 26.3.1", "known_error": "In our tests on 28 metals, its plasma frequencies missed the measured ones by 13% in the median and were mostly too high, most of all in the magnets Fe and FeSn, at 1.7 and 2.6 times the measured."}, "notes": ["BoltzTraP2 interpolated the bands from 2811 irreducible k-points. The sums over the Fermi surface are at 300 K, without spin–orbit coupling. The plasma frequency is Drude's, unscreened. All electrons are taken to have one mean free path λ, which isn't calculated. Correlations that make electrons heavier are left out.", "These are the figures of the magnetic order that is given, and can change much with that order.", "The remaining notes are on the crystal's structure and ground state.", "r²SCAN puts the magnetic metals Cr, Fe and Co too low in energy beside many of their compounds, so one that has been made can seem unstable, most of all where that element is among its competing phases.", "r²SCAN can give a metal moments that are too large, or that the real one lacks, and can choose the wrong order."], "structure": {"cell": {"a": 5.28, "b": 9.117, "c": 9.284}, "sites": [["Sc", "2a", 0, 0, 0], ["Fe", "4j", 0.5, 0, 0.2424], ["Fe", "8k", 0.25, 0.25, 0.25], ["In", "4g", 0, 0.3384, 0], ["In", "4h", 0, 0.3264, 0.5], ["In", "4i", 0, 0, 0.3218]], "relaxed_in": "r²SCAN", "starting_structure": "a guess, made by putting other elements into another crystal's structure, and relaxing or resizing it with learned potentials"}, "values": {"plasma_frequency_eV": 3.44, "rms_fermi_velocity_1e5_m_per_s": 3.59, "resistivity_times_mean_free_path_1e-16_ohm_m2": 18.2, "lowest_plasma_frequency_eV": 3.24, "highest_plasma_frequency_eV": 3.62, "resistivity_times_mean_free_path_along_best_axis_1e-16_ohm_m2": 15.3, "resistivity_times_mean_free_path_along_worst_axis_1e-16_ohm_m2": 21.2, "spin_polarisation_of_current_percent": 57}, "ground_state": {"method": "r²SCAN", "program": "dft", "energy_above_hull_meV_per_atom": 87, "magnetic_order": "ferromagnetic"}, "notes_on_the_results": {"notes": ["The plasma frequency is 3.62 eV along a, 3.45 along c and 3.24 along b, with a root mean square of 3.44.", "The resistivity times λ is 15.3 × 10⁻¹⁶ Ω m² along a, 19.1 along b and 21.2 along c, with a harmonic mean of 18.2.", "The mean plasma frequency is 3.05 eV for the majority spin and 1.59 eV for the minority spin, which add in squares. In these sums the two spins have 0.19 and 0.41 states per eV and atom, with root-mean-square velocities of 5.67 and 2.01 × 10⁵ m/s. With one relaxation time, the current's spin polarisation is 57%, in favour of the majority spin."]}, "run_times": {"this_property": ["r²SCAN single point with band energies, 16 runs (13 atoms, 384 k-points, spin-polarised): from 29 s (bands at 59 k-points) to 2.0 min (bands at 407 k-points) on 16 vCPUs (Intel Xeon), summing to 18 min.", "BoltzTraP2, band interpolation and Boltzmann transport, 5 runs (13 atoms): from 7 s (17 bands, 59 irreducible k-points) to 65 s (18 bands, 2,811 irreducible k-points) on 4 vCPUs (AMD EPYC), summing to 1.9 min.", "Together these used 5.0 vCPU-hours."]}}